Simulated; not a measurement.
{"material": "amorphous Zr₀.₉La₀.₁O₁.₉₅ on 4H-SiC", "family": "amorphous insulators on GaN and silicon carbide", "design": {"channel": "4H-SiC", "host": "Zr", "guest": "La", "share": 0.1, "nitrogen": 0}, "what": "one cell of amorphous Zr₀.₉La₀.₁O₁.₉₅", "formula": "La4Zr31O68", "method": "Quenched from the melt with the learned potential PET-MAD, which also gave the vibrations, and relaxed with its cell in r²SCAN (our DFT code). The gap with vibrations is from one snapshot, so its difference from the gap at rest is noisy. A gap is at Γ. It passes over one filled level for every 20 anions, and up to as many empty ones that are spread over fewer than ten atoms. The optical permittivity is from r²SCAN in VASP.", "check_against_measurements": {"summary": "Barriers for holes were compared with 18 photoemission values from three groups, mostly of simple oxides on GaN. A change of insulator within one group's values was 0.63 eV off, against 1.03 eV for predicting no change, but among the metal oxides alone it was hardly better than predicting no change. Barriers for electrons failed the same check (1.6 eV off, no better than no change), and oxynitrides, the interface's own dipole and the other properties are unchecked.", "properties": {"barrier for holes": {"bar": "missed, with an error in a change of 0.63 eV, where 0.5 was allowed and predicting no change gives 1.03", "least_change_taken_as_resolved": "0.65 eV"}}, "failed": {"barrier for electrons": "an error in a change of 1.63 eV, against a bar of 0.50 and 1.60 for predicting no change"}}, "known_limit": "Against 12 measured cases on GaN and SiC, ten of this method's conduction edges were within about 0.8 eV, as often high as low. MgO's was about 3 eV too low, and that of an oxide of Al and Ti 1.5 eV too high. So a change in the barrier for electrons between insulators was no better than predicting none.", "caveats": ["By our own rule, a cell is partly crystallised if its cations' strongest Bragg peak is over half a perfect crystal's. Glassy ones have 0.15 to 0.4 of it, and some lie between.", "The hybrid's gaps of these glasses can miss those of real films by about 2 eV either way. Silica's is 9.9 eV against a measured 8.9 (Afanas'ev and Stesmans, 2000), and MgO's barriers on GaN are 2.3 eV for holes and 0.1 for electrons, against a measured 1.2 and 2.8 (Supardan and colleagues, 2019)."], "quench_ps": 14.1, "partly_crystallised": false, "density_g_cm3": 5.377, "optical_permittivity_zz": 4.454, "gap_ev": {"r2scan": 4.302, "hse06": 5.382, "dielectric_dependent_pbe0": 5.906, "dielectric_dependent_pbe0_with_vibrations": 5.82}, "cations": {"La": {"anions_around": 7.0, "median_bond_angstrom": 2.492}, "Zr": {"anions_around": 6.419, "median_bond_angstrom": 2.121}}, "largest_force_left_ev_angstrom": 0.06, "structure_from_learned_potential": {"lattice_angstrom": [[11.11, 0.0, 0.0], [0.0, 11.11, 0.0], [0.0, 0.0, 11.11]], "sites_fractional": [["O", 0.0292, 0.6959, 0.7096], ["O", 0.7461, 0.9144, 0.8785], ["O", 0.9938, 0.6726, 0.4776], ["O", 0.1831, 0.7813, 0.404], ["Zr", 0.748, 0.1917, 0.3106], ["Zr", 0.2487, 0.4197, 0.719], ["O", 0.66, 0.2066, 0.1471], ["Zr", 0.6991, 0.9946, 0.0541], ["O", 0.3233, 0.4627, 0.1229], ["O", 0.919, 0.5717, 0.2699], ["Zr", 0.4534, 0.8481, 0.1255], ["O", 0.5203, 0.1542, 0.7154], ["Zr", 0.5591, 0.476, 0.7097], ["O", 0.0666, 0.0618, 0.5514], ["O", 0.9215, 0.2459, 0.5812], ["Zr", 0.4893, 0.6275, 0.3819], ["Zr", 0.1522, 0.0008, 0.7027], ["Zr", 0.7389, 0.8979, 0.3399], ["O", 0.8245, 0.4599, 0.0963], ["Zr", 0.0904, 0.2701, 0.9498], ["O", 0.4455, 0.6942, 0.2107], ["Zr", 0.8075, 0.3074, 0.7215], ["O", 0.328, 0.2698, 0.3141], ["La", 0.4247, 0.2045, 0.5295], ["O", 0.0913, 0.3912, 0.0923], ["O", 0.7919, 0.136, 0.9618], ["O", 0.4191, 0.3804, 0.653], ["O", 0.2193, 0.2779, 0.5819], ["O", 0.507, 0.7988, 0.9651], ["O", 0.423, 0.7693, 0.5077], ["Zr", 0.2791, 0.1068, 0.2172], ["O", 0.2019, 0.8294, 0.6322], ["O", 0.1938, 0.9108, 0.8667], ["Zr", 0.9029, 0.0313, 0.8587], ["O", 0.8194, 0.3552, 0.3428], ["O", 0.1313, 0.1357, 0.3194], ["O", 0.5844, 0.947, 0.1983], ["O", 0.9584, 0.9383, 0.705], ["O", 0.2955, 0.6003, 0.6966], ["O", 0.4434, 0.4702, 0.8676], ["Zr", 0.4647, 0.5471, 0.0303], ["Zr", 0.9911, 0.0765, 0.2095], ["Zr", 0.2604, 0.4531, 0.307], ["La", 0.3519, 0.7682, 0.8049], ["O", 0.6623, 0.5832, 0.2994], ["O", 0.8461, 0.6424, 0.8837], ["O", 0.9037, 0.2373, 0.149], ["Zr", 0.1257, 0.8901, 0.0375], ["O", 0.8933, 0.8971, 0.4574], ["Zr", 0.9592, 0.4003, 0.2244], ["Zr", 0.3018, 0.8962, 0.4782], ["O", 0.5625, 0.0515, 0.9387], ["O", 0.5559, 0.3827, 0.0638], ["O", 0.0772, 0.7195, 0.0536], ["O", 0.624, 0.7832, 0.4137], ["O", 0.7269, 0.9039, 0.6308], ["O", 0.8521, 0.7752, 0.2678], ["O", 0.8057, 0.0242, 0.2112], ["Zr", 0.6023, 0.767, 0.6012], ["Zr", 0.0344, 0.7307, 0.3], ["O", 0.1503, 0.5894, 0.2354], ["O", 0.5783, 0.2424, 0.3686], ["O", 0.0916, 0.3789, 0.3587], ["La", 0.4564, 0.2425, 0.9084], ["O", 0.5068, 0.8839, 0.7117], ["O", 0.1271, 0.4864, 0.88], ["O", 0.582, 0.6585, 0.7673], ["O", 0.0666, 0.9053, 0.2216], ["Zr", 0.6189, 0.0151, 0.7614], ["Zr", 0.7686, 0.6319, 0.1693], ["O", 0.2941, 0.564, 0.443], ["O", 0.7694, 0.6783, 0.6086], ["O", 0.9212, 0.3326, 0.8817], ["O", 0.6701, 0.3496, 0.8498], ["O", 0.5682, 0.5759, 0.5434], ["O", 0.6736, 0.3692, 0.6123], ["Zr", 0.8704, 0.0581, 0.5523], ["O", 0.786, 0.1156, 0.719], ["O", 0.0575, 0.1236, 0.8246], ["Zr", 0.6924, 0.73, 0.9091], ["O", 0.8713, 0.4696, 0.6761], ["Zr", 0.7509, 0.315, 0.0183], ["O", 0.1056, 0.486, 0.6332], ["O", 0.4013, 0.1872, 0.1086], ["O", 0.3599, 0.0131, 0.3526], ["O", 0.4551, 0.4627, 0.3124], ["O", 0.3144, 0.6564, 0.9849], ["Zr", 0.078, 0.2341, 0.4783], ["Zr", 0.9063, 0.7853, 0.6049], ["Zr", 0.495, 0.3035, 0.2207], ["Zr", 0.1696, 0.6502, 0.5645], ["O", 0.2951, 0.9356, 0.1137], ["La", 0.7839, 0.5127, 0.4751], ["O", 0.639, 0.6, 0.0287], ["O", 0.3054, 0.0337, 0.6081], ["O", 0.9623, 0.9694, 0.017], ["O", 0.7305, 0.8024, 0.078], ["O", 0.2449, 0.2841, 0.8575], ["Zr", 0.974, 0.5492, 0.7938], ["O", 0.9206, 0.139, 0.378], ["Zr", 0.1743, 0.5628, 0.0499], ["O", 0.7157, 0.0577, 0.4407], ["O", 0.1318, 0.129, 0.0814]]}, "structure_after_r2scan": {"lattice_angstrom": [[11.141, 0.093, 0.159], [0.093, 11.421, -0.243], [0.159, -0.243, 10.86]], "sites_fractional": [["O", 0.0236, 0.7094, 0.7052], ["O", 0.742, 0.9125, 0.8864], ["O", 0.0123, 0.682, 0.4697], ["O", 0.1971, 0.7793, 0.3854], ["Zr", 0.7453, 0.185, 0.3226], ["Zr", 0.2317, 0.4213, 0.7179], ["O", 0.6631, 0.2, 0.1561], ["Zr", 0.6823, 0.0068, 0.0556], ["O", 0.3109, 0.4489, 0.1137], ["O", 0.9093, 0.5656, 0.2862], ["Zr", 0.4546, 0.8601, 0.1512], ["O", 0.5192, 0.1483, 0.7022], ["Zr", 0.5173, 0.503, 0.7042], ["O", 0.0629, 0.0668, 0.5524], ["O", 0.9035, 0.2432, 0.5764], ["Zr", 0.488, 0.6255, 0.3753], ["Zr", 0.1477, 0.9925, 0.699], ["Zr", 0.7446, 0.8928, 0.3167], ["O", 0.8229, 0.457, 0.0978], ["Zr", 0.077, 0.2531, 0.9592], ["O", 0.4488, 0.697, 0.2102], ["Zr", 0.8018, 0.3089, 0.7293], ["O", 0.3324, 0.27, 0.3191], ["La", 0.4112, 0.201, 0.5319], ["O", 0.0826, 0.4, 0.0756], ["O", 0.7991, 0.1226, 0.975], ["O", 0.4055, 0.3653, 0.6719], ["O", 0.2027, 0.2838, 0.584], ["O", 0.5093, 0.8317, 0.9786], ["O", 0.4283, 0.771, 0.4988], ["Zr", 0.2821, 0.1059, 0.2071], ["O", 0.2096, 0.8257, 0.6255], ["O", 0.1956, 0.9035, 0.8617], ["Zr", 0.8997, 0.0199, 0.861], ["O", 0.8211, 0.3457, 0.3398], ["O", 0.1371, 0.1332, 0.32], ["O", 0.5803, 0.9703, 0.212], ["O", 0.9592, 0.9347, 0.6947], ["O", 0.3229, 0.5885, 0.6965], ["O", 0.4698, 0.4749, 0.883], ["Zr", 0.4692, 0.5396, 0.0628], ["Zr", 0.9938, 0.0742, 0.2046], ["Zr", 0.2572, 0.4455, 0.3025], ["La", 0.3634, 0.7693, 0.8157], ["O", 0.6605, 0.5755, 0.3017], ["O", 0.8419, 0.6567, 0.8996], ["O", 0.9277, 0.2367, 0.134], ["Zr", 0.1318, 0.8832, 0.0377], ["O", 0.8951, 0.8959, 0.4443], ["Zr", 0.9608, 0.4053, 0.2238], ["Zr", 0.3066, 0.892, 0.4669], ["O", 0.565, 0.0709, 0.9318], ["O", 0.5647, 0.3789, 0.0734], ["O", 0.0877, 0.7181, 0.074], ["O", 0.6338, 0.7872, 0.4048], ["O", 0.732, 0.9016, 0.6285], ["O", 0.8663, 0.768, 0.2522], ["O", 0.8087, 0.0283, 0.2057], ["Zr", 0.6074, 0.7725, 0.5945], ["Zr", 0.0441, 0.7316, 0.2862], ["O", 0.1435, 0.5739, 0.2375], ["O", 0.5777, 0.251, 0.3832], ["O", 0.0915, 0.3694, 0.3533], ["La", 0.4601, 0.2582, 0.8967], ["O", 0.507, 0.889, 0.7078], ["O", 0.121, 0.5204, 0.8681], ["O", 0.5757, 0.6756, 0.7725], ["O", 0.0702, 0.9104, 0.2228], ["Zr", 0.6189, 0.0192, 0.7566], ["Zr", 0.7711, 0.6246, 0.1724], ["O", 0.301, 0.5621, 0.4369], ["O", 0.773, 0.6776, 0.6037], ["O", 0.914, 0.3137, 0.8856], ["O", 0.6749, 0.3026, 0.8685], ["O", 0.5642, 0.5856, 0.5385], ["O", 0.659, 0.3974, 0.646], ["Zr", 0.87, 0.0527, 0.5508], ["O", 0.7882, 0.1114, 0.7244], ["O", 0.0559, 0.1098, 0.8265], ["Zr", 0.6813, 0.7387, 0.9245], ["O", 0.8759, 0.4634, 0.686], ["Zr", 0.7595, 0.3024, 0.0262], ["O", 0.1091, 0.5058, 0.623], ["O", 0.407, 0.187, 0.1048], ["O", 0.3627, 0.9944, 0.3292], ["O", 0.4543, 0.4681, 0.2822], ["O", 0.3284, 0.6474, 0.9925], ["Zr", 0.0682, 0.2304, 0.4754], ["Zr", 0.905, 0.787, 0.5903], ["Zr", 0.5005, 0.295, 0.223], ["Zr", 0.1758, 0.6556, 0.557], ["O", 0.2976, 0.9345, 0.1046], ["La", 0.7695, 0.4997, 0.4841], ["O", 0.6341, 0.6083, 0.0367], ["O", 0.2971, 0.0327, 0.5969], ["O", 0.974, 0.9643, 0.0147], ["O", 0.7106, 0.8107, 0.1066], ["O", 0.2241, 0.3009, 0.8627], ["Zr", 0.9669, 0.572, 0.7893], ["O", 0.9217, 0.135, 0.3746], ["Zr", 0.179, 0.5582, 0.0438], ["O", 0.7168, 0.0519, 0.4411], ["O", 0.1418, 0.1216, 0.079]]}, "run_times": ["r²SCAN and HSE06 on the channel's crystal in our DFT code (8 atoms): 8 s on 16 vCPUs (Intel Xeon).", "melt, quench and vibrations of the glass with PET-MAD, 6 runs (103 atoms): 1,222 to 3,414 s each on 4 vCPUs (AMD EPYC, Intel Xeon).", "r²SCAN relaxation of the glass in our DFT code, 6 runs (103 atoms): 112 to 885 s each on 16 vCPUs (AMD EPYC, Intel Xeon).", "levels of the glass in our DFT code, once with HSE06 and twice with dielectric-dependent PBE0, 6 runs (103 atoms): 249 to 346 s each on 16 vCPUs (AMD EPYC, Intel Xeon).", "melt and quench of the insulator on the channel with PET-MAD, 10 runs (283 atoms): 1,343 to 1,985 s each on 16 vCPUs (AMD EPYC).", "r²SCAN relaxation of the stack in our DFT code, 10 runs (379 atoms): 257 to 617 s each on 16 vCPUs (Intel Xeon)."]}